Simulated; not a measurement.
{"formula": "Ca2W3O8", "space_group": "Cm", "property": "surface energy and band edges", "of": {"face": "(1 0 -1)", "terminations": ["O (out of 3 O), with O at 0.29 Å and 2 W at 1.21 Å beneath it as cut", "CaW, with 2 O (out of 3 O) at 0.92 Å and 3 O at 1.17 Å beneath it as cut"]}, "method": {"name": "r²SCAN+U (U = 3 eV on W) on a slab", "program": "dft"}, "notes": ["The cut isn't flat, but goes round some atoms.", "The cut breaks 9.1 W–O (2.04 to 2.19 Å) and 6.1 Ca–O (2.20 to 2.25 Å) bonds per nm², for the two new faces together.", "The slab's two sides differ, so its energy and stress are their means, and any pair of numbers is in the order of the terminations.", "With a U, the d or f electrons at a face may have several states, and no other was sought.", "The slab is bare and stoichiometric. A learned potential (PET-OMat) chose its cut.", "The values leave out spin–orbit coupling.", "The remaining notes are on the crystal's structure and ground state.", "A U works against bonds between atoms of Mo or W, and favours moments in their place. There are such bonds in this crystal, whose energy above the hull may therefore be much too high, unless the competing phases have them too.", "In our tests on oxides, the gap in r²SCAN with a U missed measured ones by 0.5 eV on average, and was about as often too wide as too narrow."], "caution": "Some of these results are doubtful; see the notes after them.", "values": {"mean_surface_energy_J_per_m2": null, "ionisation_energy_eV": null, "electron_affinity_eV": null}, "structure": {"cell": {"a": 11.528, "b": 5.834, "c": 5.065, "beta": 105.64}, "sites": [["Ca", "2a", 0, 0, 0], ["Ca", "2a", 0.4416, 0, 0.3269], ["W", "2a", 0.714, 0, 0.0996], ["W", "4b", 0.2142, 0.2694, 0.6687], ["O", "2a", 0.1162, 0, 0.7185], ["O", "2a", 0.3082, 0, 0.5777], ["O", "2a", 0.5797, 0, 0.7378], ["O", "2a", 0.8195, 0, 0.5308], ["O", "4b", 0.117, 0.2771, 0.2647], ["O", "4b", 0.3333, 0.2698, 0.0352]], "relaxed_in": "r²SCAN+U (U = 3 eV on W)", "starting_structure": "a calculated one from the Open Quantum Materials Database", "slab": {"atoms": 104, "thickness_A": 20.0, "surface_cell": {"a": 5.83, "b": 11.27, "gamma": 90.0}}}, "ground_state": {"method": "r²SCAN+U", "program": "dft", "energy_above_hull_meV_per_atom": 170, "magnetic_order": "none"}, "notes_on_the_results": {"notes": ["Those differ slightly, which adds to the error of any difference between the runs, and can by itself fail a check.", "As cut, the slab has an electric field inside, from a polar cut or from charge that passes between its sides, and it wasn't relaxed. Another termination of this face needn't have one. Such a field tilts a slab's levels, and makes its energy depend on its thickness. So its figures are unreliable, and none is given as a value.", "The remaining notes are on the crystal's structure and ground state.", "The lowest calculated mixture of competing phases rests on the fitted energy of W, with which that metal's compounds are usually off by 0.1 eV for each of its atoms, and seldom by over 0.3. Alloys and other metal-rich compounds of W are left out in r²SCAN+U, and one of them might lower the mixture."], "on_the_method": {"known_error": "None applies, since it gives no value."}}, "run_times": {"this_property": ["The learned potential PET-OMat, first guess at the structure, which DFT may not use (13 atoms): 9 s on 4 vCPUs (AMD EPYC).", "The learned potential PET-OMat, screening and relaxations of candidate slabs, 6 runs (at most 128 atoms): from 84 s (1 face) to 14 min (16 faces) on 16 vCPUs, summing to 30 min.", "r²SCAN+U single point, 21 runs: from 8 s (26 atoms, 42 k-points) to 8.2 min (117 atoms, 40 k-points, cell with vacuum) on 16 vCPUs, summing to 51 min.", "r²SCAN+U single point, 5 runs (13 atoms): from 11 s (96 k-points) to 25 s (136 k-points) on 4 vCPUs (AMD EPYC), summing to 80 s.", "r²SCAN+U single point (117 atoms, 40 k-points, cell with vacuum): 27 min on 32 vCPUs (AMD EPYC).", "r²SCAN+U relaxation in a fixed cell, 4 runs (3 k-points, cell with vacuum): from 2.1 min (104 atoms, 11 steps) to 3.6 min (156 atoms, 11 steps) on 16 vCPUs (AMD EPYC), summing to 13 min.", "r²SCAN+U single point with band energies, 2 runs (156 atoms, 8 k-points, bands at 17 k-points, cell with vacuum): 6.4 to 7.2 min each on 16 vCPUs (AMD EPYC).", "r²SCAN+U single point with band energies, 2 runs (13 atoms, bands at 1 k-point): 7 s (48 k-points) and 8 s (60 k-points) on 4 vCPUs (AMD EPYC).", "HSE06 single point with band energies (13 atoms, 60 k-points, bands at 5 k-points): 21 s on 16 vCPUs (AMD EPYC).", "HSE06 single point, 2 runs (104 atoms, 2 k-points, cell with vacuum): 1.9 to 2.3 min each on 16 vCPUs (AMD EPYC).", "Together these used 44 vCPU-hours.", "These runs were for 8 cuts of its faces together."]}}